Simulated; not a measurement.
{"formula": "Hf2Ir3Zn2", "space_group": "C2/m", "property": "plasma frequency and Fermi velocity", "method": {"name": "r²SCAN", "program": "The DFT code and BoltzTraP2 26.3.1", "known_error": "In our tests on 28 metals, its plasma frequencies missed the measured ones by 13% in the median and were mostly too high, most of all in the magnets Fe and FeSn, at 1.7 and 2.6 times the measured."}, "notes": ["BoltzTraP2 interpolated the bands from 1272 irreducible k-points. The sums over the Fermi surface are at 300 K, without spin–orbit coupling. The plasma frequency is Drude's, unscreened. All electrons are taken to have one mean free path λ, which isn't calculated. Correlations that make electrons heavier are left out."], "structure": {"cell": {"a": 7.876, "b": 4.526, "c": 7.457, "beta": 120.78}, "sites": [["Hf", "4i", 0.2525, 0, 0.8341], ["Ir", "2a", 0, 0, 0], ["Ir", "4i", 0.4607, 0, 0.262], ["Zn", "4i", 0.198, 0, 0.4003]], "relaxed_in": "r²SCAN", "starting_structure": "a calculated one from the Alexandria database"}, "values": {"plasma_frequency_eV": 3.89, "rms_fermi_velocity_1e5_m_per_s": 4.93, "resistivity_times_mean_free_path_1e-16_ohm_m2": 17.4, "lowest_plasma_frequency_eV": 3.75, "highest_plasma_frequency_eV": 4.06, "resistivity_times_mean_free_path_along_best_axis_1e-16_ohm_m2": 15.6, "resistivity_times_mean_free_path_along_worst_axis_1e-16_ohm_m2": 20.1}, "ground_state": {"method": "r²SCAN", "program": "dft", "energy_above_hull_meV_per_atom": 87, "magnetic_order": "none"}, "notes_on_the_results": {"notes": ["The plasma frequency is 4.06 eV at 3° from c, 3.85 along b and 3.75 at 3° from the normal to the bc plane, with a root mean square of 3.89. On their own k-mesh, these sums have 0.39 states per eV and atom at the Fermi level.", "The resistivity times λ is 15.6 × 10⁻¹⁶ Ω m² along c, 17.0 along b and 20.1 normal to the bc plane, with a harmonic mean of 17.4."]}, "run_times": {"this_property": ["r²SCAN single point with band energies, 5 runs (7 atoms, 405 k-points): from 8 s (bands at 172 k-points) to 22 s (bands at 1,272 k-points) on 16 vCPUs (AMD EPYC), summing to 69 s.", "BoltzTraP2, band interpolation and Boltzmann transport, 3 runs (7 atoms, 3 bands): from 3 s (172 irreducible k-points) to 8 s (1,272 irreducible k-points) on 4 vCPUs (AMD EPYC), summing to 15 s.", "Together these used 19 vCPU-minutes."]}}